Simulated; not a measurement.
{"formula": "Cs2KCrF6", "space_group": "Fm-3m", "property": "quasiparticle band gap", "method": {"name": "G₀W₀ from r²SCAN, without phonons or spin–orbit coupling, but for the values that name the coupling", "program": "VASP 6.6.1", "known_error": "In our tests on 16 magnetic insulators of 3d metals, G₀W₀ from r²SCAN missed the measured gap, mostly an optical one, by 0.35 eV on average and by 1.1 at worst, and was usually too narrow. Our tests of G₀W₀ on magnets broadened the response by 0.4 eV, and not by 0.1 as here, and didn't use VASP's spectral method."}, "notes": ["The d orbitals of Cr are filled as in the ground state, but neither r²SCAN nor G₀W₀ has a U.", "The least direct gap is taken within one spin.", "Excitations within a partly filled d shell can absorb light far below this gap.", "VASP gives the quasiparticle levels, in the ground state's magnetic order, and our own scripts extrapolate them in k-points and basis and interpolate them between k-points.", "The remaining notes are on the crystal's structure and ground state.", "r²SCAN+U can choose the wrong magnetic order, or give one to a crystal that really has none."], "caution": "Some of these results are doubtful; see the notes after them.", "values": {"band_gap_eV": 7.19, "gap_type": "indirect, but nearly direct", "valence_top_at": "W", "conduction_bottom_at": "X", "least_direct_gap_eV": 7.2, "least_direct_gap_at": "X", "numerical_error_eV": 0.06, "band_gap_with_spin_orbit_eV": 7.17, "band_gap_in_r²SCAN_eV": 3.69, "distance_between_the_two_spins'_valence_tops_eV": 3.34, "distance_between_the_two_spins'_conduction_bottoms_eV": 0.54, "quasiparticle_weight_at_valence_top": 0.77, "quasiparticle_weight_at_conduction_bottom": 0.78}, "structure": {"cell": {"a": 8.994}, "sites": [["Cs", "8c", 0.25, 0.25, 0.25], ["K", "4a", 0, 0, 0], ["Cr", "4b", 0.5, 0.5, 0.5], ["F", "24e", 0.2861, 0, 0]], "relaxed_in": "r²SCAN+U (U = 1 eV on Cr)", "starting_structure": "a measured one from the Crystallography Open Database"}, "ground_state": {"method": "r²SCAN+U", "program": "our DFT code", "energy_above_hull_meV_per_atom": 0, "band_gap_eV": 4.21, "magnetic_order": "ferromagnetic", "kind_of_order_is_decided_in_this_method": false}, "notes_on_the_results": {"notes": ["Both edges belong to the majority spin.", "Other k-points, in another valley or along a flat band, lie so near an edge in energy that whether the gap is direct is too close to tell.", "The valence top of the majority spin lies 3.34 eV above the other spin's, and the conduction bottom of the majority spin lies 0.54 eV below the other spin's. The two bottoms lie 0.84 eV apart in r²SCAN+U and 0.67 eV apart in r²SCAN.", "By their charge within the atoms' spheres, the states at the top are 76% Cr d and 16% F p, and those at the bottom 74% Cr d and 12% F p. Those at the other spin's bottom are 7% F s. At the other spin's bottom, most of the charge lies between the spheres. In these runs r²SCAN's own gap is 3.69 eV. The electrons' permittivity ε∞, in the RPA on r²SCAN's orbitals, is 2.2 on the finest mesh. The quasiparticles' weights Z are 0.77 at the top and 0.78 at the bottom.", "Convergence: meshes of 4 and 32 k-points, with the screening and the empty bands cut off at 100 eV, put the two edge states 7.48 eV apart. Extrapolating the mesh changes that by 0.00 eV, and extrapolating the basis by −0.29 eV. These steps are numerical, and only their sum is G₀W₀'s gap. The basis's effect was found on a coarse mesh, with cutoffs of up to 320 eV, and carried to these states by a fit on their orbitals. The gap's numerical error is about ±0.06 eV, mostly from the basis. The error of the conduction bottoms' distance is about ±0.09 eV.", "With spin–orbit coupling and the spins along c, the gap is 7.17 eV and the two spins' conduction bottoms lie 0.56 eV apart. The shifts are those of like states in self-consistent r²SCAN+U, at the edges' k-points and others near them in energy. That run has a U of 4 eV, starts from the collinear filling of the d orbitals, and tries no other.", "The main G₀W₀ runs broaden the response by 0.1 eV, on 512 frequencies, and find the self-energy by VASP's spectral method, with their GW step on an unpatched build. Those for the basis's effect, of which only the differences are used, broaden it by 0.4 eV, on 128, with the same method and build. The numerical error has no term for either broadening, which can leave the gap too wide where the starting gap is narrow.", "The remaining notes are on the crystal's structure and ground state.", "The magnetic order is undecided, since the lowest states are too close to rank with confidence."]}, "run_times": {"this_property": ["Our DFT code, r²SCAN+U single point with band energies (10 atoms, 6×6×6 k-mesh, bands at 2 k-points, spin-polarised): 14 s on 4 vCPUs (Intel Xeon)."]}}